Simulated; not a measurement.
{"reaction": "Zr(SiH3)4 → Zr(SiH3)3 + SiH3", "what": "Loss of SiH3 from tetrakis(silyl)zirconium as a radical, in the gas", "ligands": {"SiH3": "silyl"}, "about": "Each species is calculated as one uncharged molecule in vacuum, in its lowest form found, whatever its form in a real solid, liquid or vapour. Molecules are chosen to fill series, and some have never been made.", "series": ["Loss of SiH3 from M(SiH3)4 as a radical, in the gas", "Loss of X from ZrX4 as a radical, in the gas", "Loss of SiH3 from Zr(SiH3)Z3 as a radical, in the gas"], "method": {"program": "The DFT code, in Gaussian basis sets, with all electrons and scalar relativity (X2C).", "structures": "Shapes, conformers and spins were searched with the learned potential OrbMol-v2. The lowest few of each spin were then relaxed in PBE0-D3(BJ), which also gave the harmonic vibrations. That used x2c-TZVPPall on C and H, and the energies' basis on other atoms.", "energies": "Single points on those structures, each with a search for lower electronic states, in x2c-TZVPPall (quadruple zeta from K on) with added diffuse functions, and with no counterpoise correction. Open shells are unrestricted, and so is a singlet where that lowers it. Each species has the spin that is lowest in ωB97M-V, which is the main method. ωB97M(2) is a double hybrid. Its second-order term can fail badly for a partly filled d shell, above all in the first row.", "CCSD(T)": "On restricted Hartree–Fock orbitals, in x2c-TZVPPall, plus MP2's change on going to x2c-QZVPPall with added diffuse functions. Hf to Hg instead have cc-pwCVTZ-PP and cc-pwCVQZ-PP, with core potentials. The valence is correlated, with any shells just under it, and the rest is frozen. It isn't extrapolated to a complete basis.", "thermal_terms": "An ideal gas at 1 bar, of rigid rotors with PBE0-D3(BJ)'s unscaled harmonic vibrations. The entropy of modes under about 100 cm⁻¹ is damped by Grimme's formula. Only one conformer counts, so entropies and free energies of floppy molecules are rough. All the methods share these terms, and the spin–orbit shift.", "charges_and_bond_orders": "Intrinsic charges and spin populations come from the DFT code's own form of intrinsic atomic orbitals, and bond orders are Wiberg–Mayer indices in similar orbitals.", "spin_orbit_coupling": "Its shift is that of self-consistent two-component PBE0, in a triple-zeta basis with spin–orbit core potentials on heavy atoms. A light degenerate radical has its first-order lowering instead, and a free F, Cl or Br atom has its hydride's shift plus that lowering (an atom's from the DFT code's built-in PBE atom)."}, "check_against_measurements": "This reaction counts as unchecked, as the check had too few cases like it. On 30 measured transition metals' bond enthalpies (nearly all to F, Cl or methyl, and none of them to Zr or Hf), ωB97M-V is off by a mean of 18 kJ/mol (4.8%), and passes the marks that were set beforehand.", "check_of_the_search": "Of 139 random reactions that were searched again, with 2.5 times the effort and other random starts, 0 of 263 species and 2 of 32 saddles came out over 4 kJ/mol lower. The largest fall in a barrier was 41 kJ/mol (13%). The reaction enthalpies moved by a mean of 0.1 kJ/mol (0.04%). That leaves out 1 whose repeat hadn't ended.", "products_less_reactants": {"enthalpy_at_298_K_kJ_per_mol": {"ωB97M-V": 221.5, "PBE0-D3(BJ)": 220.9, "r²SCAN-D4": 214.4, "ωB97M(2)": 224.5, "CCSD(T)": 228.7}, "agreement": "The 5 values agree on its sign. They span 14 kJ/mol, or 6% of ωB97M-V's.", "its_parts_kJ_per_mol": {"ωB97M-V electronic energy": 227.5, "spin–orbit shift": -0.3, "PBE0-D3(BJ) zero-point energy": -5.0, "heating to 298 K": -0.7}, "PBE0-D3(BJ)_entropy_at_298_K_J_per_mol_K": 151, "ωB97M-V_Gibbs_energy_at_1_bar_kJ_per_mol": {"298 K": 176, "500 K": 143, "700 K": 111}, "D3(BJ)_dispersion's_part_of_PBE0's_value_kJ_per_mol": 9.8}, "the_broken_bond_in_PBE0-D3(BJ)": {"ligand": "SiH3", "distances_Å": {"Zr–Si": 2.742}, "bond_order": 0.94, "relaxed_force_constant_N_per_m": 108, "ligand's_intrinsic_charge_e": -0.26, "ligand's_Bader_charge_e": -0.41, "electronic_energy_to_part_the_unrelaxed_fragments_kJ_per_mol": 233, "their_relaxation_afterwards_kJ_per_mol": {"the rest": -3, "the ligand": -3}}, "ceilings_on_the_rate": {"method": "A rough ceiling, as no path was searched: the equilibrium constant, times the rate at which the two products would rejoin if every collision of hard spheres 5 Å across did so, and at most kT/h. A barrier to rejoining, a change of spin or the need to line up makes the real rate lower, perhaps by powers of ten. It's the forward rate alone, in the high-pressure limit, so a small molecule at a reactor's pressure can be far slower, and a surface far faster. The rates aren't checked against measurements, and an error of 10 kJ/mol changes one 8-fold at 300 °C. The methods share their entropies, whose error can be tenfold too, and isn't in the spread.", "200 °C": {"log10_of_the_rate_per_s": {"ωB97M-V": -6.4, "PBE0-D3(BJ)": -6.4, "r²SCAN-D4": -5.6, "ωB97M(2)": -6.8, "CCSD(T)": -7.2}, "spread_across_methods_in_powers_of_ten": 1.6, "in_ωB97M-V": {"set_by": "the products' parting", "ΔH_kJ_per_mol": 219, "log10_of_the_prefactor_of_exp(−ΔH/RT)_per_s": 17.8}}, "300 °C": {"log10_of_the_rate_per_s": {"ωB97M-V": -2.1, "PBE0-D3(BJ)": -2.1, "r²SCAN-D4": -1.5, "ωB97M(2)": -2.4, "CCSD(T)": -2.8}, "spread_across_methods_in_powers_of_ten": 1.3, "in_ωB97M-V": {"set_by": "the products' parting", "ΔH_kJ_per_mol": 218, "log10_of_the_prefactor_of_exp(−ΔH/RT)_per_s": 17.7}}, "400 °C": {"log10_of_the_rate_per_s": {"ωB97M-V": 0.9, "PBE0-D3(BJ)": 0.9, "r²SCAN-D4": 1.4, "ωB97M(2)": 0.6, "CCSD(T)": 0.3}, "spread_across_methods_in_powers_of_ten": 1.1, "in_ωB97M-V": {"set_by": "the products' parting", "ΔH_kJ_per_mol": 216, "log10_of_the_prefactor_of_exp(−ΔH/RT)_per_s": 17.6}}}, "species": [{"species": "Zr(SiH3)4", "name": "tetrakis(silyl)zirconium", "formula": "H12Si4Zr", "spin": "singlet", "starts_relaxed": {"by the learned potential": 16, "by DFT, until clearly higher": 1}, "in_PBE0-D3(BJ)": {"bonds_to_the_centre": [{"ligand": "SiH3", "count": 4, "distances_Å": {"Zr–Si": 2.742}, "bond_order": 0.94, "relaxed_force_constant_N_per_m": 108, "ligand's_intrinsic_charge_e": -0.26}], "angles_degrees": {"Si–Zr–Si": [109, 110]}, "centre's_charge_e": {"intrinsic": 1.03, "Bader": 1.62}, "dipole_moment_D": 0.05, "highest_filled_level_eV": -7.31, "orbital_gap_eV": 4.09, "zero_point_energy_kJ_per_mol": 241.5, "entropy_at_298_K_J_per_mol_K": 516, "strongest_harmonic_infrared_bands_[cm⁻¹,km/mol]": [[269, 130], [808, 1236], [922, 219], [2158, 176], [2174, 557]], "atoms_Å": "Zr 0.000 0.000 0.000; Si -0.626 -2.605 0.581; H 0.412 -3.553 0.070; H -1.929 -3.008 -0.031; H -0.743 -2.833 2.054; Si -1.219 1.665 1.806; H -1.718 2.914 1.154; H -0.288 2.082 2.899; H -2.395 1.009 2.456; Si 2.721 0.317 0.100; H 3.348 0.135 -1.245; H 3.358 -0.675 1.019; H 3.109 1.677 0.586; Si -0.886 0.574 -2.530; H -0.799 -0.620 -3.427; H -0.081 1.661 -3.166; H -2.312 1.023 -2.533"}}, {"species": "Zr(SiH3)3", "name": "tris(silyl)zirconium", "formula": "H9Si3Zr", "spin": "doublet", "⟨S²⟩_in_ωB97M-V": 0.755, "starts_relaxed": {"by the learned potential": 16, "by DFT, until clearly higher": 1}, "in_PBE0-D3(BJ)": {"bonds_to_the_centre": [{"ligand": "SiH3", "count": 3, "distances_Å": {"Zr–Si": 2.745}, "bond_order": 0.93, "relaxed_force_constant_N_per_m": 100, "ligand's_intrinsic_charge_e": -0.29}], "angles_degrees": {"Si–Zr–Si": [112]}, "centre's_charge_e": {"intrinsic": 0.87, "Bader": 1.33}, "centre's_intrinsic_spin_population": 1.1, "dipole_moment_D": 2.57, "highest_filled_level_eV": -5.92, "orbital_gap_eV": 3.05, "zero_point_energy_kJ_per_mol": 181.0, "entropy_at_298_K_J_per_mol_K": 450, "strongest_harmonic_infrared_bands_[cm⁻¹,km/mol]": [[809, 963], [924, 167], [2145, 303], [2167, 140], [2175, 226]], "atoms_Å": "Zr 0.000 0.000 0.000; Si -1.535 -1.148 -1.965; H -2.247 -2.388 -1.516; H -0.705 -1.548 -3.143; H -2.592 -0.218 -2.465; Si -0.887 2.507 0.682; H 0.186 3.536 0.531; H -1.357 2.598 2.102; H -2.038 2.941 -0.167; Si 2.671 -0.024 -0.633; H 2.914 -0.601 -1.991; H 3.498 -0.834 0.319; H 3.256 1.351 -0.628"}}, {"species": "SiH3", "name": "silyl radical", "formula": "H3Si", "smiles": "[SiH3]", "spin": "doublet", "⟨S²⟩_in_ωB97M-V": 0.751}], "run_times": ["search over shapes, conformers and spins, with the learned potential OrbMol-v2, 3 runs (4 to 17 atoms): 11 to 41 s each on 4 vCPUs (AMD EPYC).", "PBE0-D3(BJ) relaxations and vibrations, in the DFT code, 2 runs (13 to 17 atoms): 940 to 1,093 s each on 8 vCPUs (Intel Xeon).", "single points in four functionals, with PBE0's charges and bond orders, in the DFT code, 2 runs (13 to 17 atoms): 200 to 243 s each on 8 vCPUs (AMD EPYC).", "PBE0-D3(BJ) relaxations and vibrations, in the DFT code (4 atoms): 9 s on 4 vCPUs (AMD EPYC).", "single points in four functionals, with PBE0's charges and bond orders, in the DFT code (4 atoms): 11 s on 4 vCPUs (AMD EPYC).", "PBE0 single points without and with spin–orbit coupling, in the DFT code (17 atoms): 29 s on 8 vCPUs (AMD EPYC).", "CCSD(T) in a triple-zeta basis, and MP2 in a quadruple-zeta one, in the DFT code, 2 runs (13 to 17 atoms): 201 to 701 s each on 16 vCPUs (AMD EPYC).", "PBE0 single points without and with spin–orbit coupling, in the DFT code, 2 runs (4 to 13 atoms): 4 to 91 s each on 4 vCPUs (AMD EPYC).", "CCSD(T) in a triple-zeta basis, and MP2 in a quadruple-zeta one, in the DFT code (4 atoms): 4 s on 4 vCPUs (AMD EPYC).", "PBE0-D3(BJ) single points of the two unrelaxed fragments, in the DFT code (13 atoms): 26 s on 4 vCPUs (AMD EPYC)."]}